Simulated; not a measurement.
{"formula": "In3HfBr7", "space_group": "Cm", "property": "Bader charges", "method": {"name": "r²SCAN+rVV10, with Bader's analysis of the density", "program": "our DFT code", "known_error": "In our tests on over 100 crystals, our DFT code's and VASP's mean charges of an element differed by 0.01 e in the median, and by about 0.3 e at most, in perchlorates, where our DFT code's match a calculation with all the electrons."}, "notes": ["A Bader charge is not an oxidation state: in a salt it's usually smaller, and in an alloy it also counts how the atoms share the space.", "Our own script averages the atoms' charges, and gives any maximum of the density on a bond between two like atoms of a non-metal or metalloid to those atoms.", "The values leave out spin–orbit coupling.", "The remaining notes are on the crystal's structure and ground state.", "The gap of a halide in r²SCAN+rVV10 is typically 25 to 35% too narrow, by our tests."], "values": {"mean_charges_e": {"In": 0.75, "Hf": 2.3, "Br": -0.65}, "mean_basin_volumes_Å3": {"In": 31.3, "Hf": 12.6, "Br": 37.7}}, "structure": {"cell": {"a": 11.401, "b": 9.232, "c": 8.608, "beta": 123.06}, "sites": [["In", "2a", 0, 0, 0], ["In", "4b", -0.0086, 0.3044, 0.4286], ["Hf", "2a", 0.493, 0, 0.9323], ["Br", "2a", 0.0038, 0, 0.3655], ["Br", "2a", 0.3053, 0, 0.0152], ["Br", "2a", 0.6764, 0, 0.8421], ["Br", "4b", 0.141, 0.306, 0.1933], ["Br", "4b", 0.3608, 0.2082, 0.696]], "relaxed_in": "r²SCAN+rVV10", "starting_structure": "a calculated one from the Alexandria database"}, "ground_state": {"method": "r²SCAN+rVV10", "program": "our DFT code", "energy_above_hull_meV_per_atom": 56, "magnetic_order": "none"}, "notes_on_the_results": {"notes": ["The basins leave out 2% of the cell, where the density is under 0.001 electrons per bohr³."]}, "run_times": {"this_property": ["Our DFT code, r²SCAN+rVV10 single point with Bader charges (11 atoms, 100 k-points): 25 s on 16 vCPUs (Intel Xeon)."]}}